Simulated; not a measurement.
{"formula": "MnRh6Ir", "space_group": "P4/mmm", "property": "Mössbauer parameters", "of": {"nucleus": "193Ir"}, "method": {"name": "r²SCAN", "program": "dft", "known_error": "These runs use the DFT code's usual PAW data, as the ground state did."}, "notes": ["The hyperfine field rests on the calculated magnetic order, leaves out its orbital and dipolar parts, which can be as large, and isn't given as a value. It has hardly been tested at this nucleus, and may be several times off.", "Spin–orbit coupling is left out, which can move the gradients at and beside Ir. In our tests it moved some heavy elements' by next to nothing, and Bi's in Bi₂Se₃ by over half.", "The gradients are those of the magnetic state, whose order, uneven filling of the orbitals or slight distortion can give a site a gradient or an asymmetry that the structure's symmetry forbids.", "The remaining notes are on the crystal's structure and ground state.", "r²SCAN can give a metal moments that are too large, or that the real one lacks, and can choose the wrong order."], "values": {"sites": {"Ir": {"isomer_shift_mm_per_s": 0.79, "quadrupole_splitting_mm_per_s": 0.83, "Vzz_1e21_V_per_m2": 5.34, "asymmetry": 0.28, "Vzz_axis": "along c", "contact_hyperfine_field_T": null}}}, "structure": {"cell": {"a": 5.379, "c": 3.814}, "sites": [["Mn", "1a", 0, 0, 0], ["Rh", "2f", 0, 0.5, 0], ["Rh", "4k", 0.2517, 0.2517, 0.5], ["Ir", "1c", 0.5, 0.5, 0]], "relaxed_in": "r²SCAN", "starting_structure": "a calculated one from the Alexandria database"}, "ground_state": {"method": "r²SCAN", "program": "dft", "energy_above_hull_meV_per_atom": 10, "magnetic_order": "antiferromagnetic"}, "notes_on_the_results": {"notes": ["The parameters are for atoms at rest. Velocities are for the γ ray of 73 keV. The splitting has the sign of eQVzz, for the ground level's tabulated quadrupole moment Q of +751 mb (Stone, IAEA, INDC(NDS)-0833, 2021).", "At Ir the calculation gives a contact hyperfine field of zero.", "By Löwdin's projections in the DFT code, Ir's d orbitals hold 7.80 electrons, and dxy + dx²−y² − (dxz + dyz)/2 − dz² is +0.04, with z along the axis of Vzz. These counts move charge from anions to cations, so they compare only between sites with like neighbours, and to about 0.03 electron. A positive imbalance makes Vzz more positive, but uneven p orbitals, which aren't counted, often outweigh it.", "The isomer shift is against Ir metal, from the density at the nucleus by a straight line that is fitted to the measured shifts of 7 sites. So few sites make the known error itself unsure, and five of them are complex ions, which we calculated in salts of our own choice."]}, "run_times": {"this_property": ["r²SCAN single point with electric field gradients (16 atoms, 840 k-points, spin-polarised): 2.4 min on 16 vCPUs (Intel Xeon).", "r²SCAN single point with electric field gradients on a coarser k-mesh as a check (16 atoms, 420 k-points, spin-polarised): 96 s on 16 vCPUs (Intel Xeon).", "r²SCAN single point (16 atoms, 420 k-points, spin-polarised): 63 s on 16 vCPUs (AMD EPYC).", "Together these used 81 vCPU-minutes."]}}